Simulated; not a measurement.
{"formula": "LaPd2Sb2", "space_group": "P4/nmm", "property": "orbital make-up of the electronic states", "method": {"name": "r²SCAN, with Löwdin's projections of the states", "program": "our DFT code", "known_error": "In our tests on 61 crystals, our DFT code and VASP agreed within 0.05 eV on a centre and 1 point on a share nine times in ten, but another choice of orbitals often changes a share by 10 to 60% of itself, and typically moves a centre by 0.1 eV, or by 0.3 for an early metal's d and 0.7 for a metal's p."}, "notes": ["Our DFT code projects the states on free atoms' orbitals, made orthogonal by Löwdin's method, and our own script averages over energy, so counts and shares are approximate.", "A shell's centre is the mean energy of the middle 80% of its filled states, over all its element's atoms, and its marks are the means around their 10% and 90% points. Its count includes its share of the bonds, so a formally empty shell has one too.", "Energies are from the Fermi level, and states are counted down to −12 eV, or −17 for La 5d, Sb 5s and Sb 5p. A shell may have gaps between its marks, so its centre is a mean and needn't be a level. Weight in a distant band can pull a mark far out, and the centre too.", "Densities of states are of both spins, and are converged to about 5%, except beside narrow peaks and in dips. Those at the Fermi level are averaged over about 0.1 eV, so beside a steep edge they take in its tail.", "The rest of the states lies in shells that aren't named, such as most elements' outer s, or in no orbital, as between the atoms. Most metals' empty p shells aren't projected on, so their neighbours' counts and shares take in part of that weight.", "The d shell of La is wide enough to take in part of the neighbours' states, so its weight in the filled states and at the Fermi level can be too high.", "The f shell of La is empty in the free atom, so its count is mixed in from other states, and its weight in the filled states and at the Fermi level depends much on the projection.", "These states are calculated without spin–orbit coupling, which would split Sb 5p."], "caution": "The crystal's structure or ground state is in some doubt; see the notes after the results.", "values": {"filled_shells": {"La 5d": {"electrons_per_atom": 2.1, "centre_eV": -2.45, "lower_mark_eV": null, "upper_mark_eV": -0.4}, "La 4f": {"electrons_per_atom": 0.2, "centre_eV": -1.7, "lower_mark_eV": -4.8, "upper_mark_eV": -0.2}, "Pd 4d": {"electrons_per_atom": 9.3, "centre_eV": -3.52, "lower_mark_eV": -5.0, "upper_mark_eV": -1.8}, "Sb 5s": {"electrons_per_atom": 1.6, "centre_eV": -9.87, "lower_mark_eV": -11.3, "upper_mark_eV": -3.9}, "Sb 5p": {"electrons_per_atom": 3.4, "centre_eV": -3.57, "lower_mark_eV": -5.7, "upper_mark_eV": -0.8}}, "states_at_the_fermi_level_per_eV_per_atom": 0.35, "mean_states_per_eV_per_atom_in_ranges_from_the_fermi_level": {"−1.5 to 0 eV": 0.58, "−0.3 to 0 eV": 0.39, "0 to 0.3 eV": 0.36, "0 to 1.5 eV": 0.44}, "shares_at_the_fermi_level_percent": {"Sb 5p": 36, "Pd 4d": 25, "La 5d": 25, "La 4f": 6, "Sb 5s": 3, "the rest": 5}, "states_at_the_fermi_level_per_eV_per_atom_of_its_element": {"La 5d": 0.43, "La 4f": 0.097, "Pd 4d": 0.22, "Sb 5s": 0.028, "Sb 5p": 0.31}}, "structure": {"origin_choice": 2, "cell": {"a": 4.684, "c": 10.472}, "sites": [["La", "2c", 0.25, 0.25, 0.2416], ["Pd", "2a", 0.75, 0.25, 0], ["Pd", "2c", 0.25, 0.25, 0.624], ["Sb", "2b", 0.75, 0.25, 0.5], ["Sb", "2c", 0.25, 0.25, 0.8728]], "relaxed_in": "r²SCAN", "starting_structure": "a calculated one from the Materials Project"}, "ground_state": {"method": "r²SCAN", "program": "our DFT code", "energy_above_hull_meV_per_atom": 0, "magnetic_order": "none"}, "notes_on_the_results": {"notes": ["Part of La 5d lies far down, among the s bands, which pull its lower mark down to −7.5 eV, so that isn't given as a value.", "Within 1.5 eV of the Fermi level the density of states, per eV and atom and averaged over about 0.1 eV, is highest (1.54) at the upper end of that range. Within 1.5 eV of the Fermi level it is lowest (0.31) at +1.00 eV.", "The remaining notes are on the crystal's structure and ground state.", "Learned potentials relaxed some other structures of this formula and put them higher, and DFT didn't calculate them, so one may still be lower."]}, "run_times": {"this_property": ["Our DFT code, r²SCAN single point with density of states (10 atoms, 256 k-points, 1,372-point k-mesh for the density of states): 16 s on 16 vCPUs (AMD EPYC)."]}}